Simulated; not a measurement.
{"formula": "NaMg(SO4)F·2H2O", "space_group": "P2_1/m", "property": "Seebeck coefficient against doping and temperature", "of": {"carriers": "holes"}, "method": {"name": "Boltzmann equation at a constant relaxation time, on HSE06's bands with spin–orbit coupling, as our own script fitted them to its levels and r²SCAN's", "program": "The DFT code and BoltzTraP2 26.3.1", "known_error": "In our only tests with gaps over 1 eV in r²SCAN, on three oxides and TiCoSb, whose gaps reach 2.2 eV, it fell short of all 14 measured coefficients, typically by a third."}, "notes": ["BoltzTraP2 interpolated the bands from 135 k-points that symmetry leaves distinct, and misses further points near the edges by about 1 meV.", "Each mass is that of one parabolic band with as many holes and the same conductivity or Seebeck coefficient.", "The values without an axis are for grains of all orientations side by side. In so low a symmetry the axes are the conductivity's principal ones, which are found anew at each doping and temperature.", "While one sign of carrier conducts, the coefficient depends on how the relaxation time changes with energy, and not on its length. The second set of values has scattering in proportion to the density of states, which in doped crystals missed measurements by more, nearly always falling short, and sometimes had the wrong sign.", "Doping only moves the Fermi level in the static crystal's bands, which is crude at 10²¹ per cm³. Phonon drag and polarons are left out, and whether the crystal can be so doped or so heated isn't calculated.", "The remaining notes are on the crystal's structure and ground state.", "The gap in r²SCAN is typically 20 to 30% too narrow, by our tests."], "caution": "Some of these results are doubtful; see the notes after them.", "values": {"net_doping_per_cm3": [1e+18, 1e+19, 1e+20, 1e+21], "seebeck_coefficient_microvolt_per_K": {"300 K": [746, 547, 350, 158], "600 K": [802, 604, 405, 206], "900 K": [828, 630, 431, 232]}, "seebeck_coefficient_with_scattering_by_density_of_states_microvolt_per_K": {"300 K": [692, 494, 298, 124], "600 K": [783, 584, 387, 194], "900 K": [819, 620, 422, 224]}, "seebeck_coefficient_by_axis_microvolt_per_K": {"best conducting": {"300 K": [766, 567, 370, 179], "600 K": [812, 614, 415, 215], "900 K": [828, 630, 431, 230]}, "second": {"300 K": [714, 515, 317, 116], "600 K": [771, 572, 374, 176], "900 K": [812, 614, 416, 219]}, "third": {"300 K": [690, 492, 293, 92], "600 K": [784, 586, 388, 202], "900 K": [888, 690, 492, 307]}}, "conductivity_over_relaxation_time_1e18_per_ohm_m_s": {"300 K": [0.0028, 0.028, 0.27, 2.4], "600 K": [0.0018, 0.018, 0.18, 1.6], "900 K": [0.0013, 0.013, 0.13, 1.3]}, "conductivity_over_relaxation_time_by_axis_1e18_per_ohm_m_s": {"best conducting": {"300 K": [0.0053, 0.053, 0.53, 5.0], "600 K": [0.004, 0.04, 0.4, 3.7], "900 K": [0.003, 0.03, 0.3, 2.9]}, "second": {"300 K": [0.0024, 0.024, 0.23, 1.8], "600 K": [0.0012, 0.012, 0.12, 0.99], "900 K": [0.00078, 0.0078, 0.078, 0.7]}, "third": {"300 K": [0.00057, 0.0057, 0.055, 0.38], "600 K": [0.00026, 0.0026, 0.025, 0.21], "900 K": [0.00021, 0.0021, 0.021, 0.2]}}, "fermi_level_below_the_valence_band_top_eV": {"300 K": [-0.17, -0.11, -0.05, 0.02], "600 K": [-0.39, -0.27, -0.15, -0.03], "900 K": [-0.63, -0.45, -0.27, -0.08]}, "conductivity_mass_in_electron_masses": {"300 K": [10, 10, 10, 12], "600 K": [16, 16, 16, 17], "900 K": [21, 21, 21, 22]}, "seebeck_mass_in_electron_masses": {"300 K": [7.0, 7.0, 7.0, 6.6], "600 K": [5.4, 5.4, 5.4, 5.1], "900 K": [4.5, 4.5, 4.4, 4.2]}, "highest_power_factor_over_relaxation_time_1e10_W_per_m_K2_s": {"300 K": 6.1, "600 K": 7.0, "900 K": 6.7}, "doping_at_that_power_factor_per_cm3": {"300 K": 7e+20, "600 K": 1e+21, "900 K": 1e+21}, "seebeck_coefficient_at_that_power_factor_microvolt_per_K": {"300 K": 183, "600 K": 206, "900 K": 232}, "gap_of_these_bands_eV": 7.2}, "structure": {"cell": {"a": 5.687, "b": 7.201, "c": 7.171, "beta": 113.2}, "sites": [["Na", "2e", 0.37, 0.25, 0.8051], ["Mg", "2a", 0, 0, 0], ["H", "4f", 0.3006, 0.5942, 0.3748], ["H", "4f", 0.4277, 0.0708, 0.3071], ["S", "2e", 0.8518, 0.25, 0.3072], ["O", "2e", 0.1123, 0.25, 0.4599], ["O", "2e", 0.6636, 0.25, 0.4077], ["O", "4f", 0.2019, 0.5825, 0.8245], ["O", "4f", 0.33, 0.5441, 0.2595], ["F", "2e", 0.118, 0.25, 0.9823]], "relaxed_in": "r²SCAN", "starting_structure": "a measured one from the Crystallography Open Database"}, "ground_state": {"method": "r²SCAN", "program": "dft", "energy_above_hull_meV_per_atom": 0, "magnetic_order": "none"}, "notes_on_the_results": {"notes": ["The holes are so heavy that they may hop rather than move in bands, which the calculation assumes.", "The bands are r²SCAN's, corrected by a fit to HSE06's own levels at 39 k-points. Near the edges the fit misses a point that is left out of it by about 1 meV, on average.", "The bands have a gap of 7.20 eV, against a gap of 6.01 eV in r²SCAN with spin–orbit coupling.", "Within 0.3 eV of their top, the valence bands have maxima at the zone-boundary point k = (0, 0, 0.5) (one valley) and at the zone-boundary point k = (0, 0.5, 0) (one valley, 0.13 eV lower). Here k is in the reciprocal axes of the conventional cell. Valleys with a barrier of under 15 meV between them count as one.", "The highest power factor is sought among the dopings of 10¹⁷ to 10²¹ per cm³ that give the coefficient the carriers' own sign, and leave the Fermi level within 0.5 eV of the gap. At 600 and 900 K it is still rising at one of those limits."]}, "run_times": {"this_property": ["r²SCAN+SOC single point with band energies, 4 runs (28 atoms, 40 k-points): from 19 s (bands at 9 k-points) to 48 s (bands at 80 k-points) on 16 vCPUs (AMD EPYC), summing to 2.1 min.", "Gaussian-process model of a hybrid's correction to the bands, 3 runs: 1 to 2 s each on 4 vCPUs (Intel Xeon), summing to 5 s.", "HSE06+SOC single point with band energies, 3 runs (28 atoms, 20 k-points, light settings): from 92 s (bands at 9 k-points) to 1.8 min (bands at 12 k-points) on 16 vCPUs (AMD EPYC), summing to 4.9 min.", "BoltzTraP2, band interpolation and Boltzmann transport (28 atoms, 8 bands, 135 irreducible k-points): 5 s on 4 vCPUs (Intel Xeon).", "BoltzTraP2, band interpolation and search for valleys (28 atoms, 8 bands, 135 irreducible k-points): 4 s on 4 vCPUs (Intel Xeon).", "Together these used 1.9 vCPU-hours."]}}